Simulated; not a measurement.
{"fragment": "Al(CH3)2Cl", "formula": "AlC2H6Cl", "face": "Cu(111)", "about": "Part of a network of reactions for the thermal atomic layer deposition of Cu on itself. The slab was cut from the crystal at rev-vdW-DF2's lattice (a = 3.608 Å), and is 6.2 Å thick, with its lowest 50% of atoms held. In rev-vdW-DF2's tests of this slab with Cl, CO and an adatom, a finer k-mesh than the energies' moved an energy of adsorption by up to 0.02 eV (1.4%), a wider cell (where the site was the same) by 0.03 eV (2.2%), and more held layers by 0.04 eV (3.0%), where the percentages are of those energies' mean size.", "method": "Plane-wave PAW DFT. rev-vdW-DF2 made the structures and vibrations, from starts that learned potentials proposed, and r²SCAN+rVV10, optB88-vdW and RPBE are single points on those structures. optB88-vdW is close kin to rev-vdW-DF2, so their agreement shows little, and RPBE has no dispersion, so it binds large fragments too weakly. A star marks what is adsorbed. Each fragment is alone in its cell on a clean face, where a film that grows is crowded and rough. Energies are electronic, with no zero-point energy unless they say so. The slab is Cu64, with its lowest 32 atoms held, in a cell of 0.90 nm² by 22.5 Å, with a dipole correction. Its k-mesh is 2×2 shifted for structures and 4×4 shifted for energies, which are extrapolated from a Gaussian smearing of 0.2 eV. Each energy had a search for lower electronic states. rev-vdW-DF2's also tested for a magnet, and the other methods have spin only where it found one. Free molecules and solids were relaxed in rev-vdW-DF2 too, in cells and meshes of their own, and each method has one cutoff for them and the slab. Atoms count as bonded within 1.22 times the sum of their covalent radii plus 0.1 Å, and hollows of different stacking aren't told apart. Wavenumbers are with the slab held still, so by the reduced mass the stretch of a bond to one of its atoms is too low, by up to about half where that atom is much the lighter.", "search": "The learned potential PET-MAD relaxed 112 starts, which were made by bringing the free molecule down onto the face, and as that could put its centre on the slab, 48 more that were docked. It then tried 64 changes to the lowest. Another learned potential relaxed 144 more starts. DFT relaxed 5 of the proposed structures.", "known_errors": ["Against 9 binding energies of H, O and small molecules on Ru, Rh and Ir, derived from measurements, the mean absolute error was 0.33 eV (29% of the mean size) in rev-vdW-DF2, 0.49 (43%) in r²SCAN+rVV10, 0.33 (29%) in optB88-vdW and 0.29 (25%) in RPBE. In rev-vdW-DF2, all of them were too strong. RPBE's error is mostly that of NH₃ and two alkanes, which it binds too weakly or not at all. In rev-vdW-DF2, 7 differences between them of over 0.2 eV (0.61 on average) were 25% off, and 100% had the right sign. So rev-vdW-DF2 missed our pass mark (0.2 eV and 25%, with differences under 50% off and 85% right in sign). Trends between faces are barely tested. No measured case had a halogen, a precursor or a large ligand, or was on Mo or a compound.", "In all 26 whole reactions that were checked against tabulated enthalpies (of metal halides, carbonyls and RuO₄), all four methods put the way from the gaseous precursor to the film too far uphill, by a mean 1.6 to 1.9 eV a molecule (47% to 57% of the mean size). Their spread doesn't show this error, and how it's shared among the steps is unknown.", "A random 75 early fragments were searched again, about three times as hard and from another seed. In rev-vdW-DF2 that found a state over 0.1 eV lower (3% of a mean formation energy) in 6 of them, by at most 0.8 eV. The larger ones among them had had about 50 to 65 starts on PET-MAD, where later ones have 112."], "adsorption_energy_eV": {"reaction": "Al(CH3)2Cl(g) → Al(CH3)2Cl*", "rev-vdW-DF2": -1.03, "r²SCAN+rVV10": -1.36, "optB88-vdW": -1.09, "RPBE": 0.0, "range": "1.36 eV, 156% of their mean size (0.33 eV without RPBE)", "signs": "too near zero to tell"}, "formation_energy_eV": {"reaction": "Al(solid) + 2 CH4(g) + HCl(g) → Al(CH3)2Cl* + 1.5 H2(g)", "rev-vdW-DF2": -0.88, "r²SCAN+rVV10": -1.14, "optB88-vdW": -1.16, "RPBE": 0.25, "range": "1.41 eV, 164% of their mean size (0.28 eV without RPBE)", "signs": "differ, but only by RPBE's"}, "desorption": {"about": "Whole, by detailed balance with an ideal gas, assuming that every collision sticks with no barrier, on 15 sites a nm². It may react sooner. The adsorbate's atoms vibrate harmonically on a rigid slab, with imaginary modes and those under 50 cm⁻¹ raised to that, which understates the entropy of what is loosely bound.", "°C": [200, 300, 400], "rev-vdW-DF2_zero_point_change_on_adsorbing_eV": 0.0, "free_energy_of_adsorption_at_10_Pa_eV": {"rev-vdW-DF2": [0.27, 0.52, 0.78], "r²SCAN+rVV10": [-0.07, 0.18, 0.44], "optB88-vdW": [0.2, 0.46, 0.72]}, "log10_rate_constant_per_s": {"rev-vdW-DF2": [6.7, 8.5, 9.7], "r²SCAN+rVV10": [3.1, 5.5, 7.1], "optB88-vdW": [6.1, 7.9, 9.2], "range": [3.6, 3.0, 2.6]}, "unbound_at_this_structure_or_too_weakly_bound_for_a_rate_in": ["RPBE"]}, "in_rev-vdW-DF2": {"bonded": "Al to 3 Cu; Cl to 1 Cu", "bonds_to_the_slab_Å": {"Al1–Cu(s)": [2.67, 2.68, 2.91], "Cl10–Cu(s)": [2.41]}, "own_bonds_Å": {"Al1–C2": 1.98, "Al1–C6": 1.98, "Al1–Cl10": 2.28}, "bader_charge_e": 0.01, "bader_charges_e": {"Al1": 2.13, "C2": -0.7, "C6": -0.7, "Cl10": -0.72}, "work_function_eV": {"clean": 5.02, "with_it": 4.99}, "d_band_centre_of_the_bonded_atoms_when_clean_eV": -2.44, "largest_move_of_a_slab_atom_Å": 0.11, "wavenumbers_cm-1": "36 39 45 89 110 131 136 136 141 156 199 316 539 550 608 649 651 704 1152 1161 1377 1381 1385 1395 2902 2903 2981 2982 3008 3008", "structure_Å": "Al1 0.00 0.00 2.33; C2 0.30 -1.80 3.10; H3 1.19 -2.32 2.72; H4 -0.57 -2.46 2.98; H5 0.46 -1.63 4.19; C6 -1.40 1.17 3.10; H7 -2.41 0.74 2.98; H8 -1.42 2.20 2.71; H9 -1.18 1.23 4.18; Cl10 1.97 1.14 2.48; Cu(s) 1.62 0.95 0.11; Cu(s) -0.95 0.93 0.01; Cu(s) 0.32 -1.26 0.00"}, "run_times": ["a search for a fragment's poses with the learned potential PET-MAD (74 atoms): 824 s on 16 vCPUs (AMD EPYC).", "relaxations with a learned potential, and not DFT (74 atoms): 19 s on one shared H100.", "rev-vdW-DF2 relaxation of a slab, 6 runs (64 to 74 atoms): 33 to 640 s each on 16 vCPUs (AMD EPYC, Intel Xeon).", "rev-vdW-DF2 single point on a slab, with a search for lower electronic states, 3 runs (64 to 74 atoms): 61 to 342 s each on 16 vCPUs (AMD EPYC, Intel Xeon).", "r²SCAN+rVV10 single point on a slab, with a search for lower electronic states, 2 runs (64 to 74 atoms): 156 to 808 s each on 16 vCPUs (AMD EPYC, Intel Xeon).", "optB88-vdW single point on a slab, with a search for lower electronic states, 2 runs (64 to 74 atoms): 51 to 93 s each on 16 vCPUs (AMD EPYC, Intel Xeon).", "RPBE single point on a slab, with a search for lower electronic states, 2 runs (64 to 74 atoms): 42 to 97 s each on 16 vCPUs (AMD EPYC, Intel Xeon).", "rev-vdW-DF2 force constants of an adsorbate by finite differences in the DFT code, 2 runs (74 atoms): 453 to 804 s each on 16 vCPUs (AMD EPYC, Intel Xeon)."]}